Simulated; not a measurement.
{"property": "core-level binding energies and their shifts (XPS)", "surface": "bare hexagonal La₂O₃(0001)", "species": "MoF6 (molybdenum hexafluoride), after a reaction on the surface. It is split into F5MoO (with O from the slab, bonded to the surface's La) and F (bonded to the surface's La). Within the adsorbate 1 Mo–F bond opened. Within the slab 3 La–O bonds opened.", "structure_from": "r²SCAN+rVV10 in our DFT code relaxed it, after a search with a learned potential. That search was for the whole adsorbate and met this product on the way, so other products may lie lower, and the barrier to it wasn't calculated. In that functional it lies at -4.04 eV from the clean slab and the free adsorbate.", "series": ["Core levels of the products of the adsorption of compounds of Mo on bare hexagonal La₂O₃(0001), changing the ligands", "Core levels of the products of the adsorption of the compounds MF6 on bare hexagonal La₂O₃(0001), changing the central atom M", "Core levels of the products of the adsorption of MoF6 on bare oxides, changing the oxide"], "slab": "The slab was cut from the bulk crystal, with 2 layers of five planes, of which the lowest is held. Its back is bare and relaxed. Here its cell has 54 O, 36 La, Mo and 6 F in all, on 1.20 nm², which makes 0.83 of the added species per nm².", "definition": "A binding energy is the energy that takes one electron out of that atom's core shell, with the other electrons relaxed and the nuclei held, as in the main line of an X-ray photoelectron spectrum (XPS). It counts from the clean face's vacuum level, with the substrate's own lines held where they are on the clean face, as spectra are aligned in practice. A measured spectrum counts from the sample's Fermi level, and so lies several eV lower, so it's the distances between the lines here, the substrate's included, that compare with one. A shift is this line less the other, so that a positive one is a higher binding energy. Its initial-state part is the change in the depth of the shell's Kohn–Sham level without a hole, and its final-state part is the rest, which is negative where the hole is better screened. Satellites, multiplets and vibrations are left out.", "method": "Plane-wave PAW DFT in VASP 6.6.1, in r²SCAN, HSE06 and PBEsol, all on that one structure, with a cutoff of 450 eV, real-space projectors, Gaussian smearing of 0.05 eV, the Γ point, and the Coulomb kernel cut off across the vacuum. The PAW files are O, La, Mo_sv and F. Each energy is the difference of two self-consistent total energies, with and without the hole (ΔSCF). The hole is spherical and has no spin, and the rest of the core is frozen. The runs have no spin. The electron leaves the slab. Our own classical correction turns the thin slab, with a hole in every cell, into a thick solid with one hole. It treats the hole as a charge in a layered dielectric (after Komsa and Pasquarello, Phys. Rev. Lett. 110, 095505, 2013), whose permittivity is the slab's own answer to a field in r²SCAN. With a hole the bands' fillings are held, with few or no empty bands, so VASP's warnings of too few bands and of their order are expected. The energy is minimised until a step gains under 3 meV, or for at most 16 steps (twice, if those still gain over 30), in PBEsol from the ground state's orbitals, and then in each other functional from the last one's. That aims at the state which grows out of the ground state, though where the hole pulls an empty level down, electrons can drift into it. Charges are Bader's, from critic2, and count the hole's own. They're only a rough guide to a shift, since a hole makes its atom's basin swell, and the border between two atoms of one element moves easily. So a species' gain of Bader electrons overstates what the hole draws from the slab, most of all where its atom is bonded to the surface. A bond here is a distance within about 0.4 Å of the sum of two covalent radii.", "scale": "", "known_errors": "Our lab check was on OH, water and small molecules on oxides, half of them on TiO₂. r²SCAN missed 14 measured shifts between two lines of one element in one sample by 0.30 eV on average, or 11% of their mean size (HSE06 by 0.31 eV and PBEsol by 0.29 eV), and by 1.1 at most, and had the right sign in 14 of the 14 of 0.2 eV or more. It missed 4 distances between lines of unlike elements by 0.34 eV on average, or 0.16% (HSE06 by 0.26 eV and PBEsol by 0.53 eV), and by 0.5 at most. That met our own marks. It had no case like this one, with such a species on this sort of substrate, so these values' errors may be larger. A transition metal's own line in a compound is less sure: r²SCAN missed 6 measured shifts of Ti, Cr, Fe and Co between gases by 0.45 eV on average, or 18% (HSE06 by 0.30 eV). The scale of Mo is set in a metallic crystal, and carries over to other materials less well. On such scales r²SCAN's binding energies of gases were off from measurements by -0.1 to +0.1 eV for Sn, -1.2 to -0.3 eV for Ti, -1.1 to -0.3 eV for Cr, +0.3 to +0.4 eV for Fe and +0.2 to +0.9 eV for Co (at most 0.3%), and no other element was tested. A distance between such a line and another element's has that error too, and shifts between like compounds should be surer. On the molecules by which we chose the PAW files, r²SCAN's shifts differed on average from those of all-electron PySCF, whose whole core relaxes, by 0.17 eV for Mo (3%; 4 molecules; 0.04 eV in the final-state part alone), 0.03 eV for F (3%; 8 molecules; 0.01 eV in the final-state part alone) and 0.03 eV for O (2%; 8 molecules; 0.05 eV in the final-state part alone). In tests on a few insulators and semiconductors, a line moved by 0.03 eV on average and 0.16 at most with the holes twice as far apart, at the same coverage (21 holes, in PBEsol); by 0.03 eV on average and 0.10 at most with a thicker slab (9 holes, in PBEsol); by 0.01 eV on average and 0.08 at most with a finer k-mesh (15 holes, in PBEsol); by 0.03 eV on average and 0.13 at most with a cutoff of 600 eV and exact projectors (9 holes, in r²SCAN). Between our thin slabs of one compound, the distance of the substrate's own lines from each other varies by up to about 0.4 eV (0.7 in SrTiO₃). No shift of a surface species from a free molecule was checked against measurements, and such a one also has the error of the face's vacuum level. The lines are for this coverage, and include the field of the species in the other cells. In three PBEsol tests outside metals, a quarter of the coverage moved a line by 0.14 to 0.37 eV, or 14 to 27% of the species' change to the vacuum level. A line also depends on its structure: bonds 0.02 Å shorter moved one molecule's Hf 4f by 0.22 eV.", "not_calculated": "La's line, which charge transfer splits in two.", "substrate": {"about": "Its own lines are of a hole on one atom near the clean slab's middle, which is only 5 Å under its outermost atoms, moved by their initial-state shifts to the mean of that element's atoms there.", "doubt": "The energy of the hole in O was slow to settle, so such a line, and the shifts from it, are less sure.", "binding_energy_eV": {"O 1s": {"r²SCAN": 533.14, "HSE06": 533.09, "PBEsol": 533.43}}, "electronic_permittivity_in_the_slab's_middle_in_r²SCAN": 5.7, "change_of_the_vacuum_level_from_the_clean_face's_in_r²SCAN_eV": 0.4}, "lines": [{"line": "Mo 3d5/2", "atom": "Mo1", "which_is": "Mo in F5Mo, bonded to 5 F, and to O of the surface", "atoms_like_it_with_itself": 1, "bond_lengths_ang": {"F": [1.83, 1.83, 1.93, 1.93, 2.07], "surface O": [1.66]}, "height_over_the_clean_face's_outermost_heavy_atom_ang": 2.6, "binding_energy_eV": {"r²SCAN": null, "HSE06": null, "PBEsol": null}}, {"line": "F 1s", "atom": "F2", "which_is": "F, bonded to 4 La of the surface", "atoms_like_it_with_itself": 1, "bond_lengths_ang": {"surface La": [2.46, 2.49, 2.49, 2.56]}, "height_over_the_clean_face's_outermost_heavy_atom_ang": -1.0, "doubt": "Its energy was slow to settle, as La₂O₃'s is without a hole too, and so is a little less sure.", "binding_energy_eV": {"r²SCAN": 689.2, "HSE06": 689.19, "PBEsol": 689.18}, "shifts": [{"from": "free MoF6's F bonded to Mo", "eV": {"r²SCAN": -3.95, "HSE06": -4.02, "PBEsol": -3.92}, "initial-state_part_in_r²SCAN_eV": -2.75, "final-state_part_in_r²SCAN_eV": -1.2}], "in_r²SCAN": {"bader_charge_without_and_with_the_hole_e": [-0.82, -0.07], "species'_gain_of_bader_electrons_with_the_hole": 0.26, "correction_for_the_hole's_images_already_included_eV": 2.75}}, {"line": "F 1s", "atom": "F3", "which_is": "F in F5Mo, bonded to Mo, and to 2 La of the surface", "atoms_like_it_with_itself": 1, "bond_lengths_ang": {"Mo": [2.07], "surface La": [2.7, 2.71]}, "height_over_the_clean_face's_outermost_heavy_atom_ang": 1.1, "doubt": "Its energy was slow to settle, as La₂O₃'s is without a hole too, and so is a little less sure.", "binding_energy_eV": {"r²SCAN": 689.67, "HSE06": 689.8, "PBEsol": 689.64}, "shifts": [{"from": "free MoF6's F bonded to Mo", "eV": {"r²SCAN": -3.47, "HSE06": -3.41, "PBEsol": -3.46}, "initial-state_part_in_r²SCAN_eV": -2.45, "final-state_part_in_r²SCAN_eV": -1.02}], "in_r²SCAN": {"bader_charge_without_and_with_the_hole_e": [-0.77, -0.03], "species'_gain_of_bader_electrons_with_the_hole": 0.3, "correction_for_the_hole's_images_already_included_eV": 3.07}}, {"line": "F 1s", "atom": "F4", "which_is": "F in F5Mo, bonded to Mo, and to 2 La of the surface", "atoms_like_it_with_itself": 2, "bond_lengths_ang": {"Mo": [1.93], "surface La": [2.84, 2.87]}, "height_over_the_clean_face's_outermost_heavy_atom_ang": 1.3, "rerun": "So r²SCAN and HSE06 were run again from r²SCAN's own ground state, which stops sooner, with less of that transfer, and those are the values here. Where a transfer is real, the first value may be the better one. PBEsol's correction for the images takes the new dipole too. At first r²SCAN gave 690.47 eV.", "doubt": "Its energy was slow to settle, as La₂O₃'s is without a hole too, and so is a little less sure.", "binding_energy_eV": {"r²SCAN": 690.88, "HSE06": 690.97, "PBEsol": 690.76}, "shifts": [{"from": "free MoF6's F bonded to Mo", "eV": {"r²SCAN": -2.26, "HSE06": -2.24, "PBEsol": -2.33}, "initial-state_part_in_r²SCAN_eV": -1.22, "final-state_part_in_r²SCAN_eV": -1.04}], "in_r²SCAN": {"bader_charge_without_and_with_the_hole_e": [-0.69, -0.01], "species'_gain_of_bader_electrons_with_the_hole": 0.2, "correction_for_the_hole's_images_already_included_eV": 3.16}}, {"line": "F 1s", "atom": "F5", "which_is": "F in F5Mo, bonded to Mo", "atoms_like_it_with_itself": 2, "bond_lengths_ang": {"Mo": [1.83]}, "height_over_the_clean_face's_outermost_heavy_atom_ang": 3.3, "rerun": "So r²SCAN and HSE06 were run again from r²SCAN's own ground state, which stops sooner, with less of that transfer, and those are the values here. Where a transfer is real, the first value may be the better one. PBEsol's correction for the images takes the new dipole too. At first r²SCAN gave 689.93 eV.", "doubt": "Its energy was slow to settle, as La₂O₃'s is without a hole too, and so is a little less sure.", "binding_energy_eV": {"r²SCAN": 690.39, "HSE06": null, "PBEsol": 690.31}, "why_null": {"HSE06": "Its electrons went on drifting, and so no longer fit the correction for the hole's images, which is r²SCAN's."}, "shifts": [{"from": "free MoF6's F bonded to Mo", "eV": {"r²SCAN": -2.75, "PBEsol": -2.79}, "initial-state_part_in_r²SCAN_eV": -0.86, "final-state_part_in_r²SCAN_eV": -1.89}], "in_r²SCAN": {"bader_charge_without_and_with_the_hole_e": [-0.56, 0.06], "species'_gain_of_bader_electrons_with_the_hole": 0.61, "correction_for_the_hole's_images_already_included_eV": 3.09}}, {"line": "O 1s", "atom": "O6", "which_is": "surface O bonded to Mo of the species", "atoms_like_it_with_itself": 1, "bond_lengths_ang": {"species Mo": [1.66]}, "height_over_the_clean_face's_outermost_heavy_atom_ang": 3.6, "rerun": "So r²SCAN and HSE06 were run again from r²SCAN's own ground state, which stops sooner, with less of that transfer, and those are the values here. Where a transfer is real, the first value may be the better one. PBEsol's correction for the images takes the new dipole too. At first r²SCAN gave 536.48 eV.", "doubt": "Its energy was slow to settle, as La₂O₃'s is without a hole too, and so is a little less sure.", "binding_energy_eV": {"r²SCAN": 536.83, "HSE06": null, "PBEsol": 536.72}, "why_null": {"HSE06": "Its electrons went on drifting, and so no longer fit the correction for the hole's images, which is r²SCAN's."}, "shifts": [{"from": "the substrate's own line", "eV": {"r²SCAN": 3.69, "PBEsol": 3.3}, "initial-state_part_in_r²SCAN_eV": 3.94, "final-state_part_in_r²SCAN_eV": -0.25}], "in_r²SCAN": {"bader_charge_without_and_with_the_hole_e": [-0.69, -0.46], "correction_for_the_hole's_images_already_included_eV": 3.03}}], "agreement_of_the_functionals": {"shifts_whose_sign_they_agree_on": 5, "shifts_whose_sign_they_disagree_on": 0, "their_mean_span": "0.14 eV, or 4% of the shifts' mean size"}, "clean_face's_top_atoms'_binding_energies_in_r²SCAN_eV": ["O bonded to 3 La, 0.0 Å deep: 533.11", "O bonded to 6 La, 2.1 Å deep: 532.89"], "structure": {"about": "In Å, with z along the outward normal. The atoms with lines are numbered, and the rest of the species and the slab's nearest atoms follow.", "cell_ang": [[11.786, 0.0, 0.0], [-5.893, 10.207, 0.0], [0.0, 0.0, 24.0]], "atoms": ["Mo1 0.00 0.00 0.00", "F2 0.00 0.03 -3.60", "F3 0.00 -1.48 -1.45", "F4 -1.27 0.73 -1.26", "F5 1.37 -0.97 0.74", "O6 0.00 1.33 1.00", "F -1.36 -0.97 0.75", "F 1.27 0.73 -1.26", "La 0.00 2.46 -3.17", "La 2.09 -1.23 -3.14", "La -2.10 -1.23 -3.14", "La 0.00 0.00 -6.16", "O -2.20 1.28 -4.70", "O 2.20 1.28 -4.70", "O 0.00 -2.52 -4.68", "O 2.02 -3.43 -2.53", "O -2.03 -3.43 -2.53", "O 3.95 -0.04 -2.51", "O -3.96 -0.04 -2.51", "O -1.95 3.45 -2.52", "O 1.95 3.45 -2.52", "La 0.00 -4.50 -3.11", "La 3.90 2.25 -3.12", "La -3.90 2.25 -3.12"]}, "run_times": ["the ground state of a slab in VASP, in PBEsol and then r²SCAN and then HSE06, with its answer to a field (97 atoms): 5,674 s on 16 vCPUs (AMD EPYC).", "a core hole of a slab in VASP, in PBEsol and then r²SCAN and then HSE06, 6 runs (97 atoms): 2,619 to 5,622 s each on 16 vCPUs (AMD EPYC, Intel Xeon).", "a core hole of a slab in VASP, in r²SCAN and then HSE06, 4 runs (97 atoms): 1,700 to 5,553 s each on 16 vCPUs (AMD EPYC, Intel Xeon)."]}